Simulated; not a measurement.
{"formula": "Ca2Sb2S5", "space_group": "P2_1/c", "property": "surface energy and band edges", "of": {"face": "(1 0 0)", "termination": "S, with Ca at 0.12 Å beneath it as cut"}, "method": {"name": "r²SCAN+rVV10 on a slab, with HSE06 for the band edges that are marked so", "program": "dft", "known_error": "In our tests on ten faces, ionisation energies were on average 0.4 eV off in HSE06 and 0.8 in r²SCAN, and up to 1.1 and 1.7 too low (MgO), and seven faces' affinities 0.3 and 0.4 eV off on average, and up to 0.9 and 1.2; the surface energy is untested."}, "notes": ["The band edges are the crystal's own, and leave out the face's states in the gap.", "The cut breaks 6.2 Ca–S (2.86 Å) bonds per nm², for the two new faces together.", "The slab is bare and stoichiometric. A learned potential (PET-OMat) chose its cut and starting positions, from which r²SCAN+rVV10 relaxed it, with its middle held. A reconstruction may have been missed.", "The values leave out spin–orbit coupling.", "The remaining notes are on the crystal's structure and ground state.", "The gap in r²SCAN+rVV10 is typically 20 to 30% too narrow, by our tests."], "caution": "Some of these results are doubtful; see the notes after them.", "values": {"surface_energy_J_per_m2": 0.43, "ionisation_energy_eV": 4.82, "electron_affinity_eV": 3.06, "ionisation_energy_hse06_eV": 4.98, "electron_affinity_hse06_eV": 2.84, "gap_at_face_eV": 1.63, "filled_surface_states_above_valence_top_eV": 0.12, "tensile_surface_stress_averaged_over_directions_N_per_m": 0.5, "outer_atoms_move_out_from_slab_middle_A": {"S": -0.05}}, "structure": {"cell": {"a": 15.04, "b": 5.689, "c": 11.33, "beta": 111.17}, "sites": [["Ca", "4e", 0.1059, 0.2211, 0.3068], ["Ca", "4e", 0.3342, 0.231, 0.1672], ["Sb", "4e", 0.124, 0.7421, 0.5721], ["Sb", "4e", 0.3846, 0.6596, 0.9467], ["S", "4e", 0.0976, 0.7225, 0.2754], ["S", "4e", 0.1209, 0.191, 0.0633], ["S", "4e", 0.2983, 0.7309, 0.1581], ["S", "4e", 0.3044, 0.2206, 0.4033], ["S", "4e", 0.4998, 0.0111, 0.6534]], "relaxed_in": "r²SCAN+rVV10", "starting_structure": "a measured one from the Crystallography Open Database", "slab": {"atoms": 72, "thickness_A": 28.1, "surface_cell": {"a": 5.69, "b": 11.33, "gamma": 90.0}}}, "ground_state": {"method": "r²SCAN+rVV10", "program": "dft", "energy_above_hull_meV_per_atom": 1, "magnetic_order": "none"}, "notes_on_the_results": {"notes": ["The final run leaves forces of up to 0.28 eV/Å, so the slab isn't fully relaxed."]}, "run_times": {"this_property": ["The learned potential PET-OMat, first guess at the structure, which DFT may not use (36 atoms): 17 s on 4 vCPUs (AMD EPYC).", "The learned potential PET-OMat, screening and relaxations of candidate slabs, 3 runs (at most 128 atoms): from 42 s (1 face) to 5.6 min (16 faces) on 16 vCPUs (Intel Xeon), summing to 7.2 min.", "r²SCAN+rVV10 relaxation in a fixed cell, 8 runs (6 k-points, cell with vacuum): from 28 s (72 atoms, 7 steps) to 42 s (36 atoms, 7 steps) on 16 vCPUs, summing to 5.0 min.", "r²SCAN+rVV10 single point, 14 runs: from 8 s (36 atoms, 24 k-points) to 86 s (72 atoms, 8 k-points, cell with vacuum) on 16 vCPUs, summing to 6.8 min.", "r²SCAN+rVV10 single point (36 atoms, 3 k-points, cell with vacuum): 39 s on 4 vCPUs (Intel Xeon).", "r²SCAN+rVV10 single point with band energies, 6 runs: from 11 s (36 atoms, 12 k-points, bands at 1 k-point) to 1.9 min (72 atoms, 8 k-points, bands at 22 k-points, cell with vacuum) on 16 vCPUs, summing to 5.5 min.", "HSE06 single point with band energies (36 atoms, 12 k-points, bands at 2 k-points): 29 s on 32 vCPUs (AMD EPYC).", "HSE06 single point, 4 runs (36 atoms, cell with vacuum): from 43 s (3 k-points) to 1.7 min (6 k-points) on 16 vCPUs, summing to 4.1 min.", "Together these used 7.9 vCPU-hours.", "These runs were for 4 cuts of its faces together."]}}